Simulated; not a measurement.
{"formula": "ScGa2MoO6", "space_group": "C2/c", "property": "lattice thermal conductivity", "of": {"temperature_K": 300}, "method": {"name": "the phonons' Boltzmann equation with three-phonon, four-phonon and isotope scattering but none by spins, and wave-like tunnelling between branches, on forces from r²SCAN+U", "program": "The DFT code, phono3py 4.13 and FourPhonon 1.3, with our own scripts for the force constants", "known_error": "In our test of r²SCAN near 300 K on 44 crystals that are bonded in three dimensions, it lay typically 13% above single crystals' measured values and 50% above polycrystals', and one in ten was off by a factor of 2. None of those was a metal or a magnet, or held hydrogen."}, "notes": ["The conductivity is a mean over directions, for the perfect lattice as it is at 0 K, whether or not that survives to this temperature.", "The force constants were fitted to the forces in 70 randomly displaced supercells, with Born charges found by perturbation theory with PBEsol+U, on the crystal as relaxed in that, with a U of 4.38 eV on Mo.", "The forces are those of the antiferromagnetic state that was calculated, at 0 K. Heat that the spins carry is left out, and so is their scattering of phonons. That scattering would lower the lattice's part, above all where the spins are disordered. In our test at 300 K, MnF₂, MnO and MnTe, and NiO and Fe₂O₃ with a U, came out at 0.7 to 1.4 times their measured conductivities, but Cr₂O₃ at 3.4 times.", "The strongest bonds set the cubic forces' share, which says little of a loosely held atom.", "The carriers' medians are weighted by the heat that each mode carries, and that of the free path needn't be the product of the other two. These medians follow whichever modes still carry the heat, so more scattering can raise them.", "Branches are counted from the lowest at each wavevector.", "The phonons' mesh has 350 wavevectors, and a listed mode's share of the heat is that of all its equivalent wavevectors together. The modes nearest Γ also stand for the longer waves that the mesh misses, so their shares, and those of the lowest frequencies, depend on the mesh.", "Tunnelling between branches is in the conductivity, and is left out of the shares of the heat and of the medians.", "The crystal is taken as perfectly ordered, and any mixing of its elements on one kind of site, as in a solid solution, would usually lower the conductivity, and greatly if their masses differ widely.", "The heat capacity and the diffusivity too are the vibrations' alone.", "Wavevectors q are in the reciprocal axes of the conventional cell.", "The remaining notes are on the crystal's structure and ground state.", "The gap in r²SCAN+U may be too narrow, but a U on Mo or W can also open a gap in a crystal that is really a metal.", "r²SCAN+U can choose the wrong magnetic order, or give one to a crystal that really has none."], "values": {"conductivity_W_per_m_K": 21, "conductivity_by_axis_W_per_m_K": {"a": 16, "b": 19, "c": 26}, "isotopically_pure_conductivity_W_per_m_K": 21, "conductivity_in_100_nm_grains_W_per_m_K": 9.3, "conductivity_by_axis_within_one_100_nm_grain_W_per_m_K": {"a": 7.2, "b": 8.6, "c": 12}, "frequency_below_which_heat_is_carried_in_100_nm_grains_cm-1": {"50%": 97, "90%": 243}, "percent_of_heat_by_the_lowest_three_branches_in_100_nm_grains": 60, "lattice_thermal_diffusivity_mm2_per_s": 7.9, "isochoric_heat_capacity_MJ_per_m3_K": 2.6, "heat_carriers": {"median_free_path_nm": 140, "median_speed_km_per_s": 3.4, "median_lifetime_ps": 36, "percent_of_heat_capacity_that_carries_half_the_heat": 0.72}, "frequency_below_which_heat_is_carried_cm-1": {"50%": 68, "90%": 164}, "percent_of_heat_by_frequency_cm-1": {"0 to 50": 34, "50 to 75": 24, "75 to 100": 18, "100 to 125": 9, "125 to 150": 4, "150 to 175": 3, "175 to 200": 2, "200 to 225": 1, "225 to 250": 1, "over 250": 4}, "percent_of_heat_by_branch": {"1": 28, "2": 33, "3": 19, "4": 4, "5": 2, "6": 1, "7 to 60": 13}, "modes_that_carry_the_most_heat": [{"branch": 2, "at": "q = (0, 1/5, 0)", "equivalent_wavevectors": 2, "frequency_cm-1": 29, "speed_km_per_s": 4.0, "lifetime_ps": 240, "percent_of_heat": 3.2}, {"branch": 2, "at": "q = (0, 0, 1/7)", "equivalent_wavevectors": 2, "frequency_cm-1": 34, "speed_km_per_s": 3.9, "lifetime_ps": 190, "percent_of_heat": 3.0}, {"branch": 3, "at": "q = (1/5, 0, 0)", "equivalent_wavevectors": 2, "frequency_cm-1": 45, "speed_km_per_s": 6.4, "lifetime_ps": 77, "percent_of_heat": 2.4}, {"branch": 2, "at": "q = (0, 1/5, 1/7)", "equivalent_wavevectors": 4, "frequency_cm-1": 43, "speed_km_per_s": 3.7, "lifetime_ps": 100, "percent_of_heat": 2.4}, {"branch": 3, "at": "q = (0, 0, 1/7)", "equivalent_wavevectors": 2, "frequency_cm-1": 67, "speed_km_per_s": 7.2, "lifetime_ps": 42, "percent_of_heat": 2.3}, {"branch": 3, "at": "q = (0, 1/5, 1/7)", "equivalent_wavevectors": 4, "frequency_cm-1": 83, "speed_km_per_s": 6.7, "lifetime_ps": 29, "percent_of_heat": 2.1}, {"branch": 2, "at": "q = (1/5, 1/5, 0)", "equivalent_wavevectors": 4, "frequency_cm-1": 37, "speed_km_per_s": 3.7, "lifetime_ps": 110, "percent_of_heat": 2.1}, {"branch": 3, "at": "q = (0, 1/5, 0)", "equivalent_wavevectors": 2, "frequency_cm-1": 49, "speed_km_per_s": 6.6, "lifetime_ps": 55, "percent_of_heat": 2.0}], "heat_capacity_weighted_anharmonic_linewidth_percent_of_frequency": 0.79, "cubic_forces_at_classical_thermal_displacements_percent_of_harmonic": 16, "four_phonon_percent_of_heat_carrying_phonons_scattering": 3, "tunnelling_percent_of_conductivity": 2}, "structure": {"cell": {"a": 9.707, "b": 9.162, "c": 5.419, "beta": 100.09}, "sites": [["Sc", "4e", 0, 0.0979, 0.25], ["Ga", "8f", 0.1907, 0.4101, 0.3021], ["Mo", "4e", 0, 0.729, 0.25], ["O", "8f", 0.1135, 0.0892, 0.6226], ["O", "8f", 0.1161, 0.2536, 0.1195], ["O", "8f", 0.1355, 0.4249, 0.6126]], "relaxed_in": "r²SCAN+U (U = 2.7 eV on Mo)", "starting_structure": "a calculated one from the Alexandria database"}, "ground_state": {"method": "r²SCAN+U", "program": "dft", "energy_above_hull_meV_per_atom": 13, "magnetic_order": "antiferromagnetic"}, "notes_on_the_results": {"notes": ["The conductivity would be 3% higher without four-phonon scattering, and unchanged in the relaxation-time approximation.", "Our own correction for the longest sound waves, which phono3py's mesh samples poorly, gives 16% of the conductivity.", "The grains' walls are taken to scatter every phonon. The conductivity in grains includes 0.33 W/(m K) of tunnelling, which was calculated again with the walls' scattering added to the modes' widths. The values by axis within one grain include tunnelling.", "By the fitted force constants, the lowest optical mode at Γ is 89 cm⁻¹, with 52% of its kinetic energy on Ga, 20% on Mo, 15% on O and 12% on Sc; and the lowest mode of the waves that double the cell, at q = (1/2, 1/2, 0), is 65 cm⁻¹, with 43% of its kinetic energy on Ga, 21% on Mo, 20% on O and 16% on Sc. A mode can be low because its atoms are heavy, so these shares needn't show which atom is held most loosely.", "A separate calculation of its harmonic spectrum, by frozen waves, found no imaginary mode at its own wavevectors."]}, "run_times": {"this_property": ["Drawing of randomly displaced supercells: 2 s on 4 vCPUs (AMD EPYC).", "r²SCAN+U single point, 74 runs (spin-polarised): from 10 s (60 atoms, 2×2×2 k-mesh) to 54 s (100 atoms, 2×2×2 k-mesh) on 16 vCPUs, summing to 34 min.", "PBEsol+U single point (20 atoms, 48 k-points, spin-polarised): 25 s on 4 vCPUs (AMD EPYC).", "PBEsol+U single point (20 atoms, 180 k-points, spin-polarised): 24 s on 16 vCPUs (Intel Xeon).", "PBEsol+U relaxation (20 atoms, 48 k-points, spin-polarised, 5 steps): 16 s on 16 vCPUs (AMD EPYC).", "PBEsol+U single point with band energies, 2 runs (20 atoms, 180 k-points, spin-polarised): 27 s (bands at 10 k-points) and 28 s (bands at 107 k-points) on 16 vCPUs (AMD EPYC).", "PBEsol+U DFPT permittivity and Born charges with their ground state (20 atoms, 64 k-points, further k-points of its own for the field's response, spin-polarised): 60 s on 16 vCPUs (AMD EPYC).", "phono3py and FourPhonon, phonon Boltzmann transport with three-phonon scattering and randomly sampled four-phonon processes, after a fit of force constants to given forces (20 atoms, 350 three-phonon q-points): 7.0 min on 16 vCPUs (AMD EPYC).", "Together these used 12 vCPU-hours."]}}